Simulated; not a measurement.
{"formula": "Cs2Rb3NaCl6", "space_group": "C2/m", "property": "Bader charges", "method": {"name": "r²SCAN+rVV10, with Bader's analysis of the density", "program": "our DFT code", "known_error": "In our tests on over 100 crystals, our DFT code's and VASP's mean charges of an element differed by 0.01 e in the median, and by about 0.3 e at most, in perchlorates, where our DFT code's match a calculation with all the electrons."}, "notes": ["A Bader charge is not an oxidation state: in a salt it's usually smaller, and in an alloy it also counts how the atoms share the space.", "Our own script averages the atoms' charges, and gives any maximum of the density on a bond between two like atoms of a non-metal or metalloid to those atoms.", "The remaining notes are on the crystal's structure and ground state.", "The gap of a halide in r²SCAN+rVV10 is typically 25 to 35% too narrow, by our tests."], "values": {"mean_charges_e": {"Cs": 0.84, "Rb": 0.85, "Na": 0.9, "Cl": -0.86}, "mean_basin_volumes_Å3": {"Cs": 38.3, "Rb": 29.2, "Na": 10.9, "Cl": 39.6}}, "structure": {"cell": {"a": 8.097, "b": 13.948, "c": 7.908, "beta": 110.02}, "sites": [["Cs", "4g", 0, 0.1654, 0], ["Rb", "2c", 0, 0, 0.5], ["Rb", "4h", 0, 0.3283, 0.5], ["Na", "2b", 0, 0.5, 0], ["Cl", "4i", 0.289, 0, 0.2412], ["Cl", "8j", 0.2329, 0.3492, 0.247]], "relaxed_in": "r²SCAN+rVV10", "starting_structure": "a calculated one from the Alexandria database"}, "ground_state": {"method": "r²SCAN+rVV10", "program": "our DFT code", "energy_above_hull_meV_per_atom": 56, "magnetic_order": "none"}, "run_times": {"this_property": ["Our DFT code, r²SCAN+rVV10 single point with Bader charges (12 atoms, 96 k-points): 16 s on 16 vCPUs (Intel Xeon)."]}}